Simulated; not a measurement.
{"step": "Ni(Me-amd)* → Ni* + Me-amd*", "abbreviations": {"Me-amd": "N,N'-dimethylacetamidinate, C4H9N2"}, "face": "δ-Ni₂Si(100)", "about": "Part of a network of reactions for the thermal atomic layer deposition of Ni2Si on itself. The slab was cut from the crystal at rev-vdW-DF2's lattice (a = 5.016, b = 3.715, c = 7.040 Å), and is 6.9 Å thick, with its lowest 44% of atoms held and Ni outermost. In rev-vdW-DF2 it had the lowest surface energy, by only 1 to 3%, of 57 endings of 9 low-index faces that aren't polar, each in its smallest cell, at chemical potentials midway between those of the film's equilibria with its two neighbouring solids. In rev-vdW-DF2's tests of this slab with Cl, CO and an adatom, a finer k-mesh than the energies' moved an energy of adsorption by up to 0.007 eV (0.5%), a wider cell (where the site was the same) by 0.009 eV (0.7%), and more held layers by 0.07 eV (5.0%), where the percentages are of those energies' mean size. The film is taken to be this form of the crystal, though it may grow in another, or be amorphous.", "method": "Plane-wave PAW DFT in our DFT code. rev-vdW-DF2 made the structures and vibrations, from starts that learned potentials proposed, and r²SCAN+rVV10, optB88-vdW and RPBE are single points on those structures. optB88-vdW is close kin to rev-vdW-DF2, so their agreement shows little, and RPBE has no dispersion, so it binds large fragments too weakly. A star marks what is adsorbed. Each fragment is alone in its cell on a clean face, where a film that grows is crowded and rough. Energies are electronic, with no zero-point energy unless they say so. The slab is Ni48Si24, with its lowest 32 atoms held, in a cell of 1.05 nm² by 25 Å, with a dipole correction. Its k-mesh is 2×2 shifted for structures and 3×3 for energies, which are extrapolated from a Gaussian smearing of 0.2 eV. Each energy had a search for lower electronic states. rev-vdW-DF2's also tested for a magnet, and the other methods have spin only where it found one. Wavenumbers are with the slab held still, so by the reduced mass the stretch of a bond to one of its atoms is too low, by up to about half where that atom is much the lighter. Reactants and products are each at their lowest found, and apart, from runs that aren't among those timed here. Atoms count as bonded within 1.22 times the sum of their covalent radii plus 0.1 Å, and hollows of different stacking aren't told apart.", "search": "The learned potential PET-MAD began 32 scans, and refined the lowest, which it also tried at 24 other places. Another learned potential climbed from 32 copies of the lowest tops. DFT tried 1 of the lowest paths, and a lower one may exist. Moves between sites and conformers are taken to be faster than the step. One calculator jumped between all these structures, which is the likely cause of any warning on its trajectory's energy.", "known_errors": ["Against 15 barriers of small molecules on Ru, Rh, Ir and NiAl, derived from measurements (three are those of functionals that match molecular beams, one of them RPBE), the mean absolute error was 0.41 eV (46% of the mean size) in rev-vdW-DF2, 0.50 (55%) in r²SCAN+rVV10, 0.35 (39%) in optB88-vdW and 0.16 (18%) in RPBE. On average rev-vdW-DF2 put the 7 from the gas 0.56 eV (77%) too low, the 5 splittings on the surface 0.29 eV (31%) too low and the 3 recombinations 0.28 eV (22%) too high. In rev-vdW-DF2, 29 differences between them of over 0.2 eV (0.87 on average) were 58% off, and 86% had the right sign. So rev-vdW-DF2 missed our pass mark (0.2 eV and 25%, with differences under 50% off and 85% right in sign). RPBE met it. Trends between faces are barely tested. No measured case had a halogen, a precursor or a large ligand, or was on Mo or a silicide.", "In all 26 whole reactions that were checked against tabulated enthalpies (of metal halides, carbonyls and RuO₄), all four methods put the way from the gaseous precursor to the film too far uphill, by a mean 1.6 to 1.9 eV a molecule (47% to 57% of the mean size). Their spread doesn't show this error, and how it's shared among the steps is unknown.", "A random 162 steps were searched again on PET-MAD alone, about three times as hard and from another seed. In rev-vdW-DF2 its top was over 0.1 eV lower (about 14% of a typical barrier) in 24, and that much higher in 11. Only 10 of the lower ones were converged saddles that lead to the products, and those were at most 0.5 eV lower.", "As a test of the program alone, VASP made r²SCAN+rVV10 single points on the same structures for 1099 steps of smaller fragments without spin. Its barriers differed from our DFT code's by a mean 0.004 eV (0.6% of their mean size), and by at most 0.03."], "outcome": "The top is a saddle that was converged on DFT's forces, with a negative curvature along its mode. DFT relaxations from its two sides gave the structures before and after it. Those could stop at 0.05 eV/Å, so either may be a shelf and no true minimum.", "top_above_the_reactants_eV": {"rev-vdW-DF2": 0.4, "r²SCAN+rVV10": 0.48, "optB88-vdW": 0.36, "RPBE": 0.26, "range": "0.22 eV, 59% of their mean size (0.12 eV without RPBE)"}, "reaction_energy_eV": {"rev-vdW-DF2": 0.11, "r²SCAN+rVV10": 0.2, "optB88-vdW": 0.05, "RPBE": 0.02, "range": "0.18 eV, of values near zero (0.15 eV without RPBE)", "signs": "too near zero to tell"}, "rates": {"about": "By transition-state theory, at kT/h over the highest in free energy of the top and the two sides, with no tunnelling, diffusion or count of equivalent paths. Where two fragments meet, a constant is per site, and is to be multiplied by both coverages. The adsorbate's atoms vibrate harmonically on a rigid slab, with imaginary modes and those under 50 cm⁻¹ raised to that, which understates the entropy of what is loosely bound.", "°C": [200, 300, 400], "forward": {"rev-vdW-DF2_zero_point_change_to_the_top_eV": -0.02, "rev-vdW-DF2_prefactor_over_the_top_at_300_°C_per_s": "6.6e+12", "log10_rate_constant_per_s": {"rev-vdW-DF2": [8.8, 9.5, 10.0], "r²SCAN+rVV10": [7.9, 8.8, 9.4], "optB88-vdW": [9.2, 9.8, 10.3], "RPBE": [10.3, 10.7, 11.1], "range": [2.4, 1.9, 1.7], "range_without_RPBE": [1.3, 1.0, 0.9]}}, "backward": {"rev-vdW-DF2_zero_point_change_to_the_top_eV": -0.02, "rev-vdW-DF2_prefactor_over_the_top_at_300_°C_per_s": "3.6e+12", "log10_rate_constant_per_s": {"rev-vdW-DF2": [9.7, 10.2, 10.6], "r²SCAN+rVV10": [9.8, 10.3, 10.6], "optB88-vdW": [9.4, 10.0, 10.4], "RPBE": [10.2, 10.7, 11.0], "range": [0.8, 0.7, 0.6], "range_without_RPBE": [0.4, 0.3, 0.2]}}}, "in_rev-vdW-DF2": {"apart": {"Ni(Me-amd)*": "Ni to 3 Ni and 2 Si; N to 1 Ni (×2)", "Ni*": "Ni to 4 Ni and 3 Si", "Me-amd*": "N to 1 Ni; N to 1 Si"}, "along_the_path": {"before": {"eV_against_the_top_on_the_structures_mesh": -0.39, "parting_Ni1–N6_Å": 1.96, "bonded": "Ni to 3 Ni and 2 Si; N to 1 Ni (×2)"}, "top": {"eV_against_the_top_on_the_structures_mesh": 0.0, "parting_Ni1–N6_Å": 2.76, "bonded": "Ni to 4 Ni and 2 Si; N to 1 Ni (×2)"}, "after": {"eV_against_the_top_on_the_structures_mesh": -0.2, "parting_Ni1–N6_Å": 3.92, "bonded": "Ni to 4 Ni and 3 Si; N to 1 Ni (×2)"}}, "at_the_top": {"bonds_to_the_slab_Å": {"Ni1–Si(s)": [2.24, 2.27], "Ni1–Ni(s)": [2.4, 2.58, 2.65, 2.72], "N6–Ni(s)": [1.96], "N12–Ni(s)": [1.91]}, "own_bonds_Å": {"C2–N6": 1.47, "N6–C7": 1.36, "C7–C8": 1.52, "C7–N12": 1.32, "N12–C13": 1.47}, "bader_charge_e": -0.46, "bader_charges_e": {"Ni1": -0.05, "C2": 0.32, "N6": -1.07, "C7": 0.99, "C8": 0.02, "N12": -1.1, "C13": 0.33}, "work_function_eV": {"clean": 4.95, "with_it": 3.89}, "d_band_centre_of_the_bonded_atoms_when_clean_eV": -1.58, "largest_move_of_a_slab_atom_Å": 0.24, "wavenumbers_cm-1": "86i 43 72 91 107 111 173 187 194 208 232 241 252 292 358 444 513 556 624 810 961 1000 1016 1067 1081 1100 1115 1133 1316 1348 1377 1402 1413 1426 1436 1445 1448 1465 1484 2893 2899 2949 2951 2957 3007 3007 3030 3066", "structure_Å": "Ni1 0.00 0.00 0.36; C2 2.58 -0.21 2.63; H3 2.66 -1.08 1.97; H4 3.58 -0.06 3.08; H5 1.87 -0.46 3.44; N6 2.14 0.94 1.84; C7 1.69 2.03 2.52; C8 1.93 2.09 4.02; H9 1.06 1.71 4.57; H10 2.11 3.12 4.34; H11 2.80 1.49 4.31; N12 1.05 3.04 1.94; C13 0.56 4.13 2.78; H14 0.00 3.76 3.66; H15 -0.12 4.75 2.19; H16 1.38 4.78 3.14; Ni(s) -0.48 -0.42 -1.95; Ni(s) 1.21 1.38 -1.44; Si(s) -0.97 1.81 -0.60; Si(s) 1.76 -0.83 -0.74; Ni(s) -2.53 0.10 -0.62; Ni(s) 0.14 -2.45 -0.64; Ni(s) 3.08 0.93 0.12; Ni(s) 0.68 3.33 0.09"}}, "run_times": ["a search for a fragment's poses with the learned potential PET-MAD (88 atoms): 897 s on 16 vCPUs (AMD EPYC).", "a search for a step's saddles with the learned potential PET-MAD (88 atoms): 2,491 s on 16 vCPUs (Intel Xeon).", "rev-vdW-DF2 search for a saddle and its ends in our DFT code, with the learned potential PET-MAD choosing the steps (88 atoms): 520 s on 16 vCPUs (AMD EPYC).", "rev-vdW-DF2 relaxation of a slab in our DFT code (72 atoms): 23 s on 16 vCPUs (AMD EPYC).", "rev-vdW-DF2 single point on a slab in our DFT code, with a search for lower electronic states, 3 runs (72 to 88 atoms): 17 to 406 s each on 16 vCPUs (AMD EPYC, Intel Xeon).", "r²SCAN+rVV10 single point on a slab in our DFT code, with a search for lower electronic states, 2 runs (72 to 88 atoms): 100 to 143 s each on 16 vCPUs (AMD EPYC).", "optB88-vdW single point on a slab in our DFT code, with a search for lower electronic states, 2 runs (72 to 88 atoms): 37 to 123 s each on 16 vCPUs (AMD EPYC).", "RPBE single point on a slab in our DFT code, with a search for lower electronic states, 2 runs (72 to 88 atoms): 30 to 38 s each on 16 vCPUs (AMD EPYC).", "searches for saddles and their ends with a learned potential, and not DFT (88 atoms): 38 s on one shared H100.", "rev-vdW-DF2 force constants of an adsorbate by finite differences in our DFT code, 3 runs (88 atoms): 449 to 535 s each on 16 vCPUs (AMD EPYC)."]}